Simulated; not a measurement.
{"formula": "C22H17As", "space_group": "P2_1", "property": "refractive index and optical absorption", "method": {"name": "r²SCAN+rVV10 by independent particles, moved to HSE06's gap, without excitons, local fields, phonons or spin–orbit coupling", "program": "dft", "known_error": "In our tests on three crystals of molecules or rare-gas atoms the refractive index was 6 to 9% too high, partly because their relaxed cells are denser than the measured ones."}, "notes": ["Local fields, which are strong in a molecule or a molecular ion, would lower the index most along its bonds, and can halve the birefringence.", "The onsets rest on HSE06's gap, which is too narrow in such crystals, and leave out excitons, which lower a real edge and so take back much of that error, or reverse it. In our two tests, that gap lay 0.3 and 0.4 eV above the measured edge of absorption.", "Coordinates of k are in the reciprocal axes of the conventional cell.", "The remaining notes are on the crystal's structure and ground state.", "In a crystal of molecules, the gap in r²SCAN+rVV10 was typically 35 to 45% narrower than by G₀W₀ in our tests."], "structure": {"cell": {"a": 12.034, "b": 5.79, "c": 12.296, "beta": 114.77}, "sites": [["C", "2a", 0.0236, 0, 0.3016], ["C", "2a", 0.0207, 0.1919, 0.3644], ["C", "2a", 0.0375, 0.2532, 0.8802], ["C", "2a", 0.0492, 0.4586, 0.8252], ["C", "2a", 0.0995, 0.1955, 0.49], ["C", "2a", 0.1061, 0.2156, 1.0018], ["C", "2a", 0.1336, 0.6244, 0.8967], ["C", "2a", 0.1717, 0.0074, 0.537], ["C", "2a", 0.1887, 0.3823, 0.071], ["C", "2a", 0.2023, 0.5864, 0.0177], ["C", "2a", 0.2506, 0.9677, 0.6624], ["C", "2a", 0.2593, 0.1295, 0.7511], ["C", "2a", 0.271, 0.7731, 0.3748], ["C", "2a", 0.2967, 0.9586, 0.3169], ["C", "2a", 0.3185, 0.7627, 0.6998], ["C", "2a", 0.3317, 0.0873, 0.8712], ["C", "2a", 0.3474, 0.5802, 0.4065], ["C", "2a", 0.3913, 0.7214, 0.82], ["C", "2a", 0.398, 0.9508, 0.2903], ["C", "2a", 0.3983, 0.8827, 0.9064], ["C", "2a", 0.4497, 0.5737, 0.3808], ["C", "2a", 0.4744, 0.7582, 0.3219], ["H", "2a", 0.0268, 0.6215, 0.1726], ["H", "2a", 0.0389, 0.8378, 0.6758], ["H", "2a", 0.0945, 0.0559, 0.042], ["H", "2a", 0.0985, 0.3442, 0.5434], ["H", "2a", 0.1456, 0.7845, 0.8574], ["H", "2a", 0.2075, 0.289, 0.7262], ["H", "2a", 0.2425, 0.3564, 0.166], ["H", "2a", 0.2371, 0.1084, 0.2929], ["H", "2a", 0.2666, 0.7166, 0.0714], ["H", "2a", 0.313, 0.6335, 0.6337], ["H", "2a", 0.3276, 0.4342, 0.4509], ["H", "2a", 0.3338, 0.2131, 0.9375], ["H", "2a", 0.4173, 0.0956, 0.2448], ["H", "2a", 0.441, 0.56, 0.8465], ["H", "2a", 0.4527, 0.8455, 1.0002], ["H", "2a", 0.4467, 0.2508, 0.6993], ["H", "2a", 0.5096, 0.4243, 0.4068], ["As", "2a", 0.1287, 0.7712, 0.4127]], "relaxed_in": "r²SCAN+rVV10", "starting_structure": "a measured one from the Crystallography Open Database"}, "values": {"refractive_index_at_long_wavelengths": 2.0, "electronic_permittivity": 4.0, "refractive_index_at_589_nm": 2.23, "refractive_index_at_589_nm_by_polarisation": {"at 11° from a": 1.84, "along b": 2.04, "at 36° from c": 2.71}, "birefringence_at_long_wavelengths": 0.456, "birefringence_at_589_nm": 0.867, "abbe_number": null, "onset_of_direct_absorption_at_1_per_μm_eV": 2.64, "onset_above_band_gap_eV": 0.04, "onset_of_direct_absorption_at_10_per_μm_eV": 2.64, "direct_absorption_at_589_nm_per_μm": 0, "efficiency_of_an_ideal_solar_cell_0.5_μm_thick_by_direct_absorption_percent": 9.0}, "ground_state": {"method": "r²SCAN+rVV10", "program": "dft", "energy_above_hull_meV_per_atom": 193, "magnetic_order": "none"}, "notes_on_the_results": {"notes": ["Every transition is moved up by 0.58 eV, which makes the least direct gap 2.64 eV, as in HSE06. The band gap in HSE06 is 2.59 eV, and without phonons nothing is absorbed between the two.", "The transition across r²SCAN+rVV10's least direct gap, at a point near k = (0, 0.44, 0.5), is allowed: its Kane energy 2|p|²/m is 1.13 eV, as a mean over polarisations. That is summed over the 2 transitions within about 0.03 eV of the lowest. Another strong transition lies only 0.04 eV higher, and isn't counted.", "Some polarisation reaches 1 per μm at 2.64 eV, and at 3.54 eV all of them do, a spread of 0.91 eV. The first polarisation lies at 37° from c and the last at 48° from c, 11° apart. In between, the strongest absorption falls back to 1.7 per μm, at 3.53 eV.", "Up to 10 eV, the mean ε₂, smoothed by 0.1 eV, has peaks of 4.8 at 2.8 eV, 1.3 at 4.5 eV and 6.8 at 6.0 eV.", "The mean index rises by 0.5666 from 656 to 486 nm, for an Abbe number of 2.2, which doesn't count, since the crystal absorbs at or near those wavelengths.", "Sunlight (AM1.5G) offers 5.1 mA/cm² above the band gap of 2.59 eV, of which a film 500 nm thick on a mirror, with no reflection at its front, absorbs 4.3. With only the radiative loss of a perfect absorber with that gap, a film's efficiency would be 9.0%.", "The remaining notes are on the crystal's structure and ground state.", "Its volume ends 7% smaller than in the measured structure from which it began. The calculation leaves out thermal and zero-point expansion."]}, "run_times": {"this_property": ["HSE06 single point with band energies (80 atoms, 12 k-points, bands at 8 k-points): 2.3 min on 32 vCPUs (Intel Xeon).", "r²SCAN+rVV10 single point with independent-particle optics (80 atoms, 32 k-points, 16-point k-mesh for the optics, 310 bands, k·p interpolation between the k-points): 81 s on 16 vCPUs (Intel Xeon).", "r²SCAN+rVV10 single point with independent-particle optics (80 atoms, 32 k-points, 1 k-point for the optics, 103 empty bands): 85 s on 16 vCPUs (Intel Xeon).", "Together these used 2.0 vCPU-hours."]}}